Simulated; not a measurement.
{"series": "added S, on bare Rh(111)", "what_changes": "the coverage", "about": "These values are gathered from the members' own records, and the series may have further members that aren't given here. A pair of members is compared in the methods that have both. The methods disagree on it if two put it in opposite orders, each by more than any stated margin, and it's otherwise too close to tell if one is within that margin. Signs are counted likewise. A percentage is null where the mean size is within the margin. Agreement between methods doesn't show that they're right.", "quantities": [{"quantity": "the mean energy of 1/2 S₂(g) → S(surface), in eV", "methods_and_checks": ["r²SCAN+rVV10, on the lowest structures that a search on learned potentials and DFT's relaxations found. A mean or a change counts from the starting surface. RPBE and rev-vdW-DF2 are single points on the r²SCAN+rVV10 structures and lattice, and of those only rev-vdW-DF2 has dispersion. The cell keeps the untreated lattice, so a modified layer can be strained. Energies have no zero-point, thermal or spin–orbit terms, and none is a barrier. Against measurements, r²SCAN+rVV10 overbound atoms on metals by a mean 12% of their bonds (28% for halogens), where RPBE erred by 5%, and its shifts of levels were off by 38%. Both missed our marks."], "members": [{"member": "1.3 per nm², or 1/12 for each (1×1) cell of the unreconstructed face", "note": "The added atoms lie on the surface, and break none of its back bonds. Its own record lists a doubt.", "r²SCAN+rVV10": -3.33, "RPBE": -2.61, "rev-vdW-DF2": -3.16}, {"member": "4.0 per nm², or 1/4 for each (1×1) cell of the unreconstructed face", "note": "The added atoms lie on the surface, and break none of its back bonds. Its own record lists a doubt.", "r²SCAN+rVV10": -3.28, "RPBE": -2.52, "rev-vdW-DF2": -3.08}, {"member": "5.4 per nm², or 1/3 for each (1×1) cell of the unreconstructed face", "note": "The added atoms lie on the surface, and break none of its back bonds. Its own record lists a doubt.", "r²SCAN+rVV10": -3.24, "RPBE": -2.46, "rev-vdW-DF2": -3.05}, {"member": "8.0 per nm², or 1/2 for each (1×1) cell of the unreconstructed face", "note": "The added atoms lie on the surface, and break none of its back bonds. Its own record lists a doubt.", "r²SCAN+rVV10": -2.71, "RPBE": -1.93, "rev-vdW-DF2": -2.55}, {"member": "12.1 per nm², or 3/4 for each (1×1) cell of the unreconstructed face", "note": "Back bonds broken in the cell: 9. Added atoms that lie beneath a neighbour: 2. Atoms other than H, N, O, S and halogens that lie over 1.2 Å from the starting places that they best match: 3 Rh (up to 1.7 Å; 1 lifted by over 1.5 Å, and at most 1.7). Its own record lists a doubt.", "r²SCAN+rVV10": -2.25, "RPBE": -1.53, "rev-vdW-DF2": -2.1}, {"member": "16.1 per nm², or 1 for each (1×1) cell of the unreconstructed face", "note": "Back bonds broken in the cell: 38. Added atoms that lie beneath a neighbour: 5. Atoms other than H, N, O, S and halogens that lie over 1.2 Å from the starting places that they best match: 8 Rh (up to 3.7 Å; 6 lifted by over 1.5 Å, and at most 2.6). With so many moved, another matching of the atoms could give far fewer broken and new bonds. New bonds among the surface's own atoms: 5 Rh–Rh. Its own record lists a doubt.", "r²SCAN+rVV10": -2.11, "RPBE": -1.44, "rev-vdW-DF2": -1.97}], "agreement": {"margin": 0.03, "all methods": {"on_each_member's_sign": {"agree": 6, "disagree": 0}, "on_each_pair's_order": {"agree": 14, "disagree": 0, "too_close_to_tell": 1}}, "RPBE against r²SCAN+rVV10": {"on_each_member's_sign": {"agree": 6, "disagree": 0}, "on_each_pair's_order": {"agree": 15, "disagree": 0}, "mean_difference": 0.738, "mean_absolute_difference_as_percent_of_the_mean_size": 26.2, "mean_absolute_difference_in_changes_between_members_as_percent_of_their_mean_size": 7.9}, "rev-vdW-DF2 against r²SCAN+rVV10": {"on_each_member's_sign": {"agree": 6, "disagree": 0}, "on_each_pair's_order": {"agree": 14, "disagree": 0, "too_close_to_tell": 1}, "mean_difference": 0.168, "mean_absolute_difference_as_percent_of_the_mean_size": 6.0, "mean_absolute_difference_in_changes_between_members_as_percent_of_their_mean_size": 4.4}}}, {"quantity": "the change of the work function, in eV", "methods_and_checks": [{"for": ["1.3 per nm², or 1/12 for each (1×1) cell of the unreconstructed face", "4.0 per nm², or 1/4 for each (1×1) cell of the unreconstructed face", "5.4 per nm², or 1/3 for each (1×1) cell of the unreconstructed face", "8.0 per nm², or 1/2 for each (1×1) cell of the unreconstructed face"], "about": "r²SCAN+rVV10, on the lowest structures that a search on learned potentials and DFT's relaxations found. A mean or a change counts from the starting surface. RPBE and rev-vdW-DF2 are single points on the r²SCAN+rVV10 structures and lattice, and of those only rev-vdW-DF2 has dispersion. The cell keeps the untreated lattice, so a modified layer can be strained. Energies have no zero-point, thermal or spin–orbit terms, and none is a barrier. Against measurements, r²SCAN+rVV10 overbound atoms on metals by a mean 12% of their bonds (28% for halogens), where RPBE erred by 5%, and its shifts of levels were off by 38%. Both missed our marks."}, {"for": ["12.1 per nm², or 3/4 for each (1×1) cell of the unreconstructed face", "16.1 per nm², or 1 for each (1×1) cell of the unreconstructed face"], "about": "r²SCAN+rVV10, on the lowest structures that a search on learned potentials and DFT's relaxations found. A mean or a change counts from the starting surface. RPBE and rev-vdW-DF2 are single points on the r²SCAN+rVV10 structures and lattice, and of those only rev-vdW-DF2 has dispersion. The cell keeps the untreated lattice, so a modified layer can be strained. Energies have no zero-point, thermal or spin–orbit terms, and none is a barrier. Against measurements, r²SCAN+rVV10 overbound atoms on metals by a mean 12% of their bonds (28% for halogens), where RPBE erred by 5%, and its shifts of levels were off by 38%. Both missed our marks. A rebuilt layer's shift of levels depends on the structure that its search ended in, which all the methods share. In 76 such layers a second search moved it by a mean 22% (0.24 eV) in r²SCAN+rVV10, and by up to 2 eV, with a change of sign. It moved 78 plain overlayers' shifts by a mean 4%, and seven of those by 0.05 to 0.5 eV."}], "members": [{"member": "1.3 per nm², or 1/12 for each (1×1) cell of the unreconstructed face", "note": "Its own record lists a doubt.", "r²SCAN+rVV10": 0.04, "RPBE": 0.03, "rev-vdW-DF2": -0.03}, {"member": "4.0 per nm², or 1/4 for each (1×1) cell of the unreconstructed face", "note": "Its own record lists a doubt.", "r²SCAN+rVV10": 0.07, "RPBE": 0.05, "rev-vdW-DF2": -0.09}, {"member": "5.4 per nm², or 1/3 for each (1×1) cell of the unreconstructed face", "note": "Its own record lists a doubt.", "r²SCAN+rVV10": 0.08, "RPBE": 0.06, "rev-vdW-DF2": -0.11}, {"member": "8.0 per nm², or 1/2 for each (1×1) cell of the unreconstructed face", "note": "Its own record lists a doubt.", "r²SCAN+rVV10": -0.22, "RPBE": -0.24, "rev-vdW-DF2": -0.4}, {"member": "12.1 per nm², or 3/4 for each (1×1) cell of the unreconstructed face", "note": "Its own record lists a doubt.", "r²SCAN+rVV10": -0.22, "RPBE": -0.25, "rev-vdW-DF2": -0.41}, {"member": "16.1 per nm², or 1 for each (1×1) cell of the unreconstructed face", "note": "Its own record lists a doubt.", "r²SCAN+rVV10": -0.04, "RPBE": -0.04, "rev-vdW-DF2": -0.21}], "agreement": {"margin": 0.03, "all methods": {"on_each_member's_sign": {"agree": 3, "disagree": 2, "too_close_to_tell": 1}, "on_each_pair's_order": {"agree": 11, "disagree": 1, "too_close_to_tell": 3}}, "RPBE against r²SCAN+rVV10": {"on_each_member's_sign": {"agree": 5, "disagree": 0, "too_close_to_tell": 1}, "on_each_pair's_order": {"agree": 11, "disagree": 0, "too_close_to_tell": 4}, "mean_difference": -0.0167, "mean_absolute_difference_as_percent_of_the_mean_size": 14.9, "mean_absolute_difference_in_changes_between_members_as_percent_of_their_mean_size": 7.3}, "rev-vdW-DF2 against r²SCAN+rVV10": {"on_each_member's_sign": {"agree": 3, "disagree": 2, "too_close_to_tell": 1}, "on_each_pair's_order": {"agree": 11, "disagree": 1, "too_close_to_tell": 3}, "mean_difference": -0.16, "mean_absolute_difference_as_percent_of_the_mean_size": 143.3, "mean_absolute_difference_in_changes_between_members_as_percent_of_their_mean_size": 28.6}}}, {"quantity": "the energy to take off Rh(g), in eV", "methods_and_checks": ["r²SCAN+rVV10. Each value is one local removal from the lowest structure that a search found, with ligands from within 5 Å. What stays behind was only relaxed, so a value is an upper bound, and can jump by several eV between members with the atom that was within reach and how well its hole heals. All the methods share those structures, so their agreement doesn't make such a jump a trend in etching. None has been checked against a measurement. RPBE and rev-vdW-DF2 are single points on the r²SCAN+rVV10 structures and lattice, and of those only rev-vdW-DF2 has dispersion. The cell keeps the untreated lattice, so a modified layer can be strained. Energies have no zero-point, thermal or spin–orbit terms, and none is a barrier."], "members": [{"member": "1.3 per nm², or 1/12 for each (1×1) cell of the unreconstructed face", "note": "Bonds cut: 9 Rh–Rh and 1 Rh–S. Its own record lists a doubt.", "r²SCAN+rVV10": 7.57, "RPBE": 6.51, "rev-vdW-DF2": 7.76}, {"member": "4.0 per nm², or 1/4 for each (1×1) cell of the unreconstructed face", "note": "Bonds cut: 9 Rh–Rh and 1 Rh–S. Its own record lists a doubt.", "r²SCAN+rVV10": 7.51, "RPBE": 6.44, "rev-vdW-DF2": 7.7}, {"member": "5.4 per nm², or 1/3 for each (1×1) cell of the unreconstructed face", "note": "Bonds cut: 9 Rh–Rh and 1 Rh–S. Its own record lists a doubt.", "r²SCAN+rVV10": 7.43, "RPBE": 6.32, "rev-vdW-DF2": 7.65}, {"member": "8.0 per nm², or 1/2 for each (1×1) cell of the unreconstructed face", "note": "Bonds cut: 9 Rh–Rh and 1 Rh–S. Its own record lists a doubt.", "r²SCAN+rVV10": 6.81, "RPBE": 5.74, "rev-vdW-DF2": 7.05}, {"member": "12.1 per nm², or 3/4 for each (1×1) cell of the unreconstructed face", "note": "Bonds cut: 9 Rh–Rh and 1 Rh–S. Its own record lists a doubt.", "r²SCAN+rVV10": 6.34, "RPBE": 5.4, "rev-vdW-DF2": 6.71}, {"member": "16.1 per nm², or 1 for each (1×1) cell of the unreconstructed face", "note": "Bonds cut: 3 Rh–S and 5 Rh–Rh. Its own record lists a doubt.", "r²SCAN+rVV10": 6.35, "RPBE": 5.35, "rev-vdW-DF2": 6.59}], "agreement": {"margin": 0.03, "all methods": {"on_each_member's_sign": {"agree": 6, "disagree": 0}, "on_each_pair's_order": {"agree": 14, "disagree": 0, "too_close_to_tell": 1}}, "RPBE against r²SCAN+rVV10": {"on_each_member's_sign": {"agree": 6, "disagree": 0}, "on_each_pair's_order": {"agree": 14, "disagree": 0, "too_close_to_tell": 1}, "mean_difference": -1.04, "mean_absolute_difference_as_percent_of_the_mean_size": 14.9, "mean_absolute_difference_in_changes_between_members_as_percent_of_their_mean_size": 10.4}, "rev-vdW-DF2 against r²SCAN+rVV10": {"on_each_member's_sign": {"agree": 6, "disagree": 0}, "on_each_pair's_order": {"agree": 14, "disagree": 0, "too_close_to_tell": 1}, "mean_difference": 0.242, "mean_absolute_difference_as_percent_of_the_mean_size": 3.5, "mean_absolute_difference_in_changes_between_members_as_percent_of_their_mean_size": 10.4}}}]}